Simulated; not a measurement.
{"series": "Selective deposition: a layer of each inhibitor on bare amorphous Al₂O₃", "what_changes": "the inhibitor", "about": "These values are gathered from the members' own records, and the series may have further members that aren't given here. A pair of members is compared in the methods that have both. The methods disagree on it if two put it in opposite orders, each by more than any stated margin, and it's otherwise too close to tell if one is within that margin. Signs are counted likewise. A percentage is null where the mean size is within the margin. Agreement between methods doesn't show that they're right.", "quantities": [{"quantity": "the energy of adding the first molecule, in eV", "methods_and_checks": ["Plane-wave PAW DFT on slabs in the DFT code, with no zero-point terms. Learned potentials proposed the packings, r²SCAN+rVV10 relaxed them, and any other method is a single point on those. Each energy is that of its own equation, and the full layer is by our own criterion. A lower packing may exist. This method's transition states missed our check against measurements: r²SCAN+rVV10 put 18 of 19, mostly of small molecules on silicon and metals, lower against the gas than experiments do, and was off by 0.38 eV on average (76% of their mean size, or 3.7 decades in a rate at 250 °C), and rev-vdW-DF2 by 0.30 eV (59%). A second check judged r²SCAN+rVV10's mean errors by pass marks that we fixed beforehand. Its measurements are mostly of small molecules, and its desorptions mostly of weakly bound ones, near 200 K. The 55 free-energy barriers to desorption from metals were 22% off, mostly too high, which passes, but is no better than guessing one value for all (rev-vdW-DF2 was 30% off, mostly too low, and misses). Without Au and Ag r²SCAN+rVV10's error is 32%, which would miss. The 31 on bare oxides and graphite were 18% off, which passes (rev-vdW-DF2 was 29% off, and misses). The 20 prefactors of desorption were 1.5 decades off, mostly too high, which only just passes, but is no better than guessing one value for all. The 16 free-energy barriers to a first reaction on metals were 26% off, mostly too low, which misses (rev-vdW-DF2 was 26% off, mostly too low, and misses). The 14 free-energy barriers to a layer's decomposition on metals were 51% off, mostly too high, which misses, and is no better than guessing one value for all (rev-vdW-DF2 was 50% off, and misses). The worst was four times too high, in a perfect layer that left its fragments no free site, and 3 more layers gave no value. The 10 chances that a precursor reacts at a collision were 4.2 decades off, too high in 8, which misses, and is no better than guessing one value for all (rev-vdW-DF2 was 4.0 decades off, too high in 8, and misses). About half of those references are our estimates from the dose that saturates a face, whereas the calculation is for its best site. The 12 chances that H₂ or CH₄ reacts at a collision with a metal were 1.6 decades off, too high in 12, which passes (rev-vdW-DF2 was 1.0 decades off, too high in 10, and passes). The 43 full layers' densities were 27% off, which misses. On metals the outcome was right for 42 of 43 molecules that react on heating, and 18 of 27 that leave whole, which misses. Another 5 of its slowest cases hadn't ended. No rate was checked for a precursor of Mo, Ru or Hf, on a native oxide, or for any precursor on a layer. These are calculated steps on ideal slabs, and no forecast of whether or where a film grows, even where the methods agree. A rule that we built on such steps called 22 of 50 published cases of selective deposition rightly (44%), where always saying “no selectivity” gets 25."], "members": [{"member": "SiMe₃(NMe₂) [(dimethylamino)trimethylsilane]", "note": "SiMe₃(NMe₂) → SiC₄H₁₂N* + CH₃*, up to 0.9 per nm². Its own record lists a doubt.", "r²SCAN+rVV10": -2.62, "rev-vdW-DF2": -2.39, "optB88-vdW": -2.61, "HSE06-D3(BJ)": -2.73, "ωB97M-V": -2.67}, {"member": "aniline", "note": "aniline → C₆H₆N* + H*, up to 2.7 per nm².", "r²SCAN+rVV10": -1.95, "rev-vdW-DF2": -1.81, "optB88-vdW": -1.91, "HSE06-D3(BJ)": -1.99, "ωB97M-V": -2.02}], "agreement": {"margin": 0.03, "all methods": {"on_each_member's_sign": {"agree": 2, "disagree": 0}, "on_each_pair's_order": {"agree": 1, "disagree": 0}}, "rev-vdW-DF2 against r²SCAN+rVV10": {"on_each_member's_sign": {"agree": 2, "disagree": 0}, "on_each_pair's_order": {"agree": 1, "disagree": 0}, "mean_difference": 0.185, "mean_absolute_difference_as_percent_of_the_mean_size": 8.1, "mean_absolute_difference_in_changes_between_members_as_percent_of_their_mean_size": 13.4}, "optB88-vdW against r²SCAN+rVV10": {"on_each_member's_sign": {"agree": 2, "disagree": 0}, "on_each_pair's_order": {"agree": 1, "disagree": 0}, "mean_difference": 0.025, "mean_absolute_difference_as_percent_of_the_mean_size": 1.1, "mean_absolute_difference_in_changes_between_members_as_percent_of_their_mean_size": 4.5}, "HSE06-D3(BJ) against r²SCAN+rVV10": {"on_each_member's_sign": {"agree": 2, "disagree": 0}, "on_each_pair's_order": {"agree": 1, "disagree": 0}, "mean_difference": -0.075, "mean_absolute_difference_as_percent_of_the_mean_size": 3.3, "mean_absolute_difference_in_changes_between_members_as_percent_of_their_mean_size": 10.4}, "ωB97M-V against r²SCAN+rVV10": {"on_each_member's_sign": {"agree": 2, "disagree": 0}, "on_each_pair's_order": {"agree": 1, "disagree": 0}, "mean_difference": -0.06, "mean_absolute_difference_as_percent_of_the_mean_size": 2.6, "mean_absolute_difference_in_changes_between_members_as_percent_of_their_mean_size": 3.0}}}, {"quantity": "the mean energy of adding a molecule, up to the full layer, in eV", "methods_and_checks": ["Plane-wave PAW DFT on slabs in the DFT code, with no zero-point terms. Learned potentials proposed the packings, r²SCAN+rVV10 relaxed them, and any other method is a single point on those. Each energy is that of its own equation, and the full layer is by our own criterion. A lower packing may exist. This method's transition states missed our check against measurements: r²SCAN+rVV10 put 18 of 19, mostly of small molecules on silicon and metals, lower against the gas than experiments do, and was off by 0.38 eV on average (76% of their mean size, or 3.7 decades in a rate at 250 °C), and rev-vdW-DF2 by 0.30 eV (59%). A second check judged r²SCAN+rVV10's mean errors by pass marks that we fixed beforehand. Its measurements are mostly of small molecules, and its desorptions mostly of weakly bound ones, near 200 K. The 55 free-energy barriers to desorption from metals were 22% off, mostly too high, which passes, but is no better than guessing one value for all (rev-vdW-DF2 was 30% off, mostly too low, and misses). Without Au and Ag r²SCAN+rVV10's error is 32%, which would miss. The 31 on bare oxides and graphite were 18% off, which passes (rev-vdW-DF2 was 29% off, and misses). The 20 prefactors of desorption were 1.5 decades off, mostly too high, which only just passes, but is no better than guessing one value for all. The 16 free-energy barriers to a first reaction on metals were 26% off, mostly too low, which misses (rev-vdW-DF2 was 26% off, mostly too low, and misses). The 14 free-energy barriers to a layer's decomposition on metals were 51% off, mostly too high, which misses, and is no better than guessing one value for all (rev-vdW-DF2 was 50% off, and misses). The worst was four times too high, in a perfect layer that left its fragments no free site, and 3 more layers gave no value. The 10 chances that a precursor reacts at a collision were 4.2 decades off, too high in 8, which misses, and is no better than guessing one value for all (rev-vdW-DF2 was 4.0 decades off, too high in 8, and misses). About half of those references are our estimates from the dose that saturates a face, whereas the calculation is for its best site. The 12 chances that H₂ or CH₄ reacts at a collision with a metal were 1.6 decades off, too high in 12, which passes (rev-vdW-DF2 was 1.0 decades off, too high in 10, and passes). The 43 full layers' densities were 27% off, which misses. On metals the outcome was right for 42 of 43 molecules that react on heating, and 18 of 27 that leave whole, which misses. Another 5 of its slowest cases hadn't ended. No rate was checked for a precursor of Mo, Ru or Hf, on a native oxide, or for any precursor on a layer. These are calculated steps on ideal slabs, and no forecast of whether or where a film grows, even where the methods agree. A rule that we built on such steps called 22 of 50 published cases of selective deposition rightly (44%), where always saying “no selectivity” gets 25."], "members": [{"member": "SiMe₃(NMe₂) [(dimethylamino)trimethylsilane]", "note": "SiMe₃(NMe₂) → SiC₄H₁₂N* + CH₃*, up to 0.9 per nm². Its own record lists a doubt.", "r²SCAN+rVV10": -2.62, "rev-vdW-DF2": -2.39, "optB88-vdW": -2.61, "HSE06-D3(BJ)": -2.73, "ωB97M-V": -2.67}, {"member": "aniline", "note": "aniline → C₆H₆N* + H*, up to 2.7 per nm².", "r²SCAN+rVV10": -1.53, "rev-vdW-DF2": -1.4, "optB88-vdW": -1.58, "HSE06-D3(BJ)": -1.6, "ωB97M-V": -1.56}], "agreement": {"margin": 0.03, "all methods": {"on_each_member's_sign": {"agree": 2, "disagree": 0}, "on_each_pair's_order": {"agree": 1, "disagree": 0}}, "rev-vdW-DF2 against r²SCAN+rVV10": {"on_each_member's_sign": {"agree": 2, "disagree": 0}, "on_each_pair's_order": {"agree": 1, "disagree": 0}, "mean_difference": 0.18, "mean_absolute_difference_as_percent_of_the_mean_size": 8.7, "mean_absolute_difference_in_changes_between_members_as_percent_of_their_mean_size": 9.2}, "optB88-vdW against r²SCAN+rVV10": {"on_each_member's_sign": {"agree": 2, "disagree": 0}, "on_each_pair's_order": {"agree": 1, "disagree": 0}, "mean_difference": -0.02, "mean_absolute_difference_as_percent_of_the_mean_size": 1.4, "mean_absolute_difference_in_changes_between_members_as_percent_of_their_mean_size": 5.5}, "HSE06-D3(BJ) against r²SCAN+rVV10": {"on_each_member's_sign": {"agree": 2, "disagree": 0}, "on_each_pair's_order": {"agree": 1, "disagree": 0}, "mean_difference": -0.09, "mean_absolute_difference_as_percent_of_the_mean_size": 4.3, "mean_absolute_difference_in_changes_between_members_as_percent_of_their_mean_size": 3.7}, "ωB97M-V against r²SCAN+rVV10": {"on_each_member's_sign": {"agree": 2, "disagree": 0}, "on_each_pair's_order": {"agree": 1, "disagree": 0}, "mean_difference": -0.04, "mean_absolute_difference_as_percent_of_the_mean_size": 1.9, "mean_absolute_difference_in_changes_between_members_as_percent_of_their_mean_size": 1.8}}}]}